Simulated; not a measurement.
{"formula": "HgPaSnI6", "space_group": "P-31c", "property": "orbital make-up of the electronic states", "method": {"name": "r²SCAN+rVV10, with Löwdin's projections of the states", "program": "our DFT code", "known_error": "In our tests on 61 crystals, our DFT code and VASP agreed within 0.05 eV on a centre and 1 point on a share nine times in ten, but another choice of orbitals often changes a share by 10 to 60% of itself, and typically moves a centre by 0.1 eV, or by 0.3 for an early metal's d and 0.7 for a metal's p."}, "notes": ["Our DFT code projects the states on free atoms' orbitals, made orthogonal by Löwdin's method, and our own script averages over energy, so counts and shares are approximate.", "A shell's centre is the mean energy of the middle 80% of its filled states, over all its element's atoms, and its marks are the means around their 10% and 90% points. Its count includes its share of the bonds, so a formally empty shell has one too.", "Energies are from the valence-band top, and states are counted down to −12 eV, or −17 for Hg 5d, Pa 6d, Sn 5s, Sn 5p and I 5p. A shell may have gaps between its marks, so its centre is a mean and needn't be a level. Weight in a distant band can pull a mark far out, and the centre too.", "In reality the 5f states of Pa are much changed by spin–orbit coupling and by correlation, which are left out, so their figures are only a rough guide.", "The shares of the highest filled and the lowest empty state are means over any states that are degenerate with them. Those within 0.3 eV can differ, since a flatter band nearby can outweigh that state.", "The rest of the states lies in shells that aren't named, such as most elements' outer s, or in no orbital, as between the atoms. Most metals' empty p shells aren't projected on, so their neighbours' counts and shares take in part of that weight.", "The d shell of Pa is wide enough to take in part of the neighbours' states, so its weight in the filled states can be too high.", "These states are calculated without spin–orbit coupling, which would split Hg 5d, I 5p and Sn 5p.", "The remaining notes are on the crystal's structure and ground state.", "Few compounds of Pa have been made, so a missing competing phase is likelier than usual.", "A partly filled 5f shell has several states in r²SCAN, and a calculation can end in one that is up to 0.1 eV per atom above the lowest, with another gap and another ranking of the magnetic orders.", "r²SCAN puts the filled 5f levels of protactinium too high and the empty ones too low, so the real gap may be much wider than r²SCAN's, as it was by 1.5 to 2 eV in our tests of three dioxides.", "With spin–orbit coupling a gap in r²SCAN+rVV10 is usually too narrow, so it needn't be nearer the real one than the gap without.", "r²SCAN+rVV10 can choose the wrong magnetic order, or give one to a crystal that really has none."], "caution": "The crystal's structure or ground state is in some doubt; see the notes after the results.", "values": {"filled_shells": {"Hg 5d": {"electrons_per_atom": 10.0, "centre_eV": -5.04, "lower_mark_eV": -5.1, "upper_mark_eV": -4.9}, "Pa 6d": {"electrons_per_atom": 2.4, "centre_eV": null, "lower_mark_eV": null, "upper_mark_eV": -1.9}, "Pa 5f": {"electrons_per_atom": 1.8, "centre_eV": -0.85, "lower_mark_eV": -2.6, "upper_mark_eV": 0.0}, "Sn 5s": {"electrons_per_atom": 2.0, "centre_eV": -6.07, "lower_mark_eV": -8.4, "upper_mark_eV": -1.2}, "Sn 5p": {"electrons_per_atom": 1.7, "centre_eV": null, "lower_mark_eV": null, "upper_mark_eV": -2.7}, "I 5p": {"electrons_per_atom": 5.2, "centre_eV": -2.77, "lower_mark_eV": -4.0, "upper_mark_eV": -1.8}}, "shares_within_0.3_eV_of_the_valence_band_top_percent": {"Pa 5f": 96, "I 5p": 1, "the rest": 2}, "shares_within_0.3_eV_of_the_conduction_band_bottom_percent": {"Pa 5f": 85, "I 5p": 11, "Sn 5p": 1, "Pa 6d": 1, "the rest": 3}, "shares_of_the_highest_filled_state_percent": {"Pa 5f": 95, "I 5p": 2, "the rest": 3}, "shares_of_the_lowest_empty_state_percent": {"Pa 5f": 86, "I 5p": 9, "Sn 5p": 1, "Pa 6d": 1, "the rest": 2}}, "structure": {"cell": {"a": 7.975, "c": 15.198}, "sites": [["Hg", "2b", 0, 0, 0], ["Pa", "2c", "1/3", "2/3", 0.25], ["Sn", "2d", "2/3", "1/3", 0.25], ["I", "12i", 0.0108, 0.373, 0.1326]], "relaxed_in": "r²SCAN+rVV10", "starting_structure": "a calculated one from the Alexandria database"}, "ground_state": {"method": "r²SCAN+rVV10", "program": "our DFT code", "energy_above_hull_meV_per_atom": 58, "magnetic_order": "antiferromagnetic", "kind_of_order_is_decided_in_this_method": false}, "notes_on_the_results": {"notes": ["Part of Pa 6d lies far down, among the s bands, which pull its lower mark down to −13.0 eV, and can pull its centre too, which comes out at −4.30 eV, so neither is given as a value.", "Part of Sn 5p lies far down, among the s bands, which pull its lower mark down to −12.1 eV, and can pull its centre too, which comes out at −4.50 eV, so neither is given as a value.", "The remaining notes are on the crystal's structure and ground state.", "The crystal's relaxation moved far from the starting structure.", "The crystal's strongest bonds, judged by their lengths, formed layers before its relaxation, and now form a three-dimensional network.", "The ground state's moments on protactinium are the spins alone, without the orbital moments that spin–orbit coupling brings. The real moments on protactinium, and their order, may be quite different, or they may vanish.", "The magnetic order is undecided, since the lowest states are too close to rank with confidence. The spins lie 8.0 Å or more apart and hardly couple, so they would be paramagnetic at all but the lowest temperatures.", "The ground state's band edges weren't searched for again with spin–orbit coupling, so its gap with that may be too wide."]}, "run_times": {"this_property": ["Our DFT code, r²SCAN+rVV10 single point with density of states (18 atoms, 48 k-points, 256-point k-mesh for the density of states, spin-polarised): 2.5 min on 16 vCPUs (AMD EPYC)."]}}